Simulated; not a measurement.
{"material": "IrGa on AlGaN₂(000-1)", "family": "contacts to nitride semiconductors", "design": {"semiconductor": "AlGaN2", "face": "(000-1)", "contact": "IrGa"}, "name": "IrGa on AlGaN₂(000-1)", "semiconductor": "AlGaN2", "semiconductor_face": "(000-1)", "contact": "IrGa", "contact_structure": "relaxed from COD 1523837", "contact_space_group": "Pm-3m", "spin": "none, so any magnetic order is left out", "terminating_element": null, "segregated_element": null, "method": "Periodic cells of alternating semiconductor and contact, each with two interfaces and its own orientation of the contact, which takes the strain. The learned potential PET-MAD chose each cell's endings and arrangement. Our DFT code then relaxed all but the semiconductor's middle in r²SCAN (PAW, 480 eV). A barrier joins r²SCAN's Fermi level to the bulk's HSE06 band edges through the electrostatic potential in that middle, with spin–orbit coupling in the valence edge. It is the named face's, and the interface energy is the mean of that face's and the opposite one's. The interface energy is against the bulk semiconductor and the strained contact, whose strain energy is the learned potential's, at the chemical potentials given, which are in the middle of any range that is left free, and against the pure element for any added atoms. That with no reservoir has each cell at the potentials that favour it least, of those that the two crystals allow with the difference between the two mixed elements held as given. A relaxation has settled once its forces are under 0.12 eV/Å and the next step promises under 0.03 eV, or once they are under 0.35 eV/Å and two steps have gained under 0.03 eV.", "check_against_measurements": {"summary": "This method failed its comparison with measurements on such contacts. Against published electron barriers of 13 contacts on GaN and AlN, it was 1.16 eV off (root mean square), though studies of n-type and p-type layers differ by more than that among themselves. Within one study, the difference between two contacts was 1.00 eV off, which is worse than the 0.42 eV of predicting none. AlGaN₂, BN, most compounds and interface energies are unchecked. That comparison came before the search was made to favour stoichiometric faces, and a rerun of most of its cases was still worse than predicting none. The calculated gaps of GaN and AlN are 3.15 and 5.61 eV, against a measured 3.43 (Liu et al., MRS Proceedings) and 6.02 (Physical Review B 82, 075208, 2010). So these values are this method's, and aren't known to be a real contact's.", "properties": {}}, "notes": ["across this face the ordered alloy is a stack of pure planes, and each face is tried with only three of its four endings, so which parent compound's layer the contact meets, and a surplus of up to a plane, needn't be a preference", "on this polar face the barrier is rough, as the potential's slope in the semiconductor's middle is followed in a straight line to the face", "every interface is clean and at 0 K; the search lets the outer 3 to 4 Å of each crystal mix, which for a reactive metal can take up most or all of the contact, as that may be only 11 Å thick", "the search is short and can miss the lowest arrangement, and the barriers have no image lowering or band bending", "the k-mesh is shifted to leave out the zone's centre, so states at a band's very edge aren't sampled; a negative barrier means that the Fermi level lies in the band, and its size is rough", "VASP supplied the band edges' small steps from the k-mesh to the true extrema, and the spin–orbit shift", "the two mixed elements' chemical potentials differ as the energies of formation of AlN and GaN do, or as nearly as the contact allows", "in choosing the cells, any more or less N than a stoichiometric face has was priced at whichever end of the semiconductor's range of chemical potentials favours it least", "AlGaN₂ is an ordered crystal, which stands for the alloy with equal parts", "the search could add or remove outer atoms, so the element that meets the contact needn't be the one that usually ends this face"], "electron_barrier_eV": 2.32, "hole_barrier_eV": 1.86, "hse06_band_gap_eV": 4.18, "interface_energy_J_per_m2": 1.95, "interface_energy_with_no_reservoir_J_per_m2": 2.15, "values_are": "means over the cells", "cells_without_a_result": 0, "barrier_standard_error_eV": 0.19, "barrier_standard_error_is": "from the 0.27 eV by which such a contact's cells usually scatter", "chemical_potentials_against_the_elements_eV": {"Al": -2.39, "Ga": -0.43, "N": -0.86, "Ir": -0.43}, "cells": [{"contact_face": "(111)", "contact_strains_percent": [-2.8, -2.8], "area_angstrom2": 60.0, "formula": "Al35Ga56Ir24N63", "electron_barrier_eV": 2.41, "hole_barrier_eV": 1.78, "interface_energy_J_per_m2": 1.99, "rough_electron_barrier_at_the_opposite_face_eV": 1.12, "k_mesh": [4, 4, 1], "largest_force_eV_per_angstrom": 0.088, "relaxation_settled": true, "thickest_mixed_layer_angstrom": 0.0, "contact_atoms": 52, "contact_atoms_over_3.6_angstrom_from_the_semiconductors": 38, "structure_from_the_learned_potential": {"lattice_angstrom": [[6.291, 5.448, 0.0], [-7.864, 2.724, 0.0], [4.811, -0.532, 36.143]], "species": ["Ga", "Ga", "Ga", "Ga", "Ir", "Ir", "Ir", "Ir", "Ga", "Ga", "Ga", "Ga", "Ir", "Al", "Al", "Al", "Al", "Al", "N", "N", "N", "N", "N", "N", "N", "Al", "Al", "Ga", "Ga", "Ga", "Ga", "Ga", "Ga", "N", "N", "Ga", "N", "N", "N", "N", "N", "Al", "Al", "Al", "Al", "Al", "Al", "Al", "N", "N", "N", "N", "N", "N", "N", "Ga", "Ga", "Ga", "Ga", "Ga", "Ga", "Ga", "N", "N", "N", "N", "N", "N", "N", "Al", "Al", "Al", "Al", "Al", "Al", "Al", "N", "N", "N", "N", "N", "N", "N", "Ga", "Ga", "Ga", "Ga", "Ga", "Ga", "Ga", "N", "N", "N", "N", "N", "N", "N", "Al", "Al", "Al", "Al", "Al", "Al", "Al", "N", "N", "N", "N", "N", "N", "N", "Ga", "Ga", "Ga", "Ga", "Ga", "Ga", "Ga", "N", "N", "N", "N", "N", "N", "N", "Al", "Al", "Al", "Al", "Al", "Al", "Al", "N", "N", "N", "N", "N", "N", "N", "Ga", "Ga", "Ga", "Ga", "Ga", "Ir", "Ir", "Ir", "Ga", "Ir", "Ga", "Ga", "Ir", "Ir", "Ir", "Ga", "Ga", "Ga", "Ga", "Ir", "Ir", "Ir", "Ir", "Ga", "Ga", "Ga", "Ga", "Ir", "Ir", "Ir", "Ir", "Ga", "Ga", "Ga", "Ga", "Ir", "Ir", "Ir", "Ir"], "cartesian_positions_angstrom": [[1.537, 6.352, -14.627], [2.358, 2.244, -14.417], [5.453, 4.965, -14.476], [-1.604, 3.656, -14.467], [-6.398, 2.73, -13.69], [-2.352, 1.399, -13.762], [0.782, 4.018, -13.711], [-3.164, 5.44, -13.42], [-0.057, 1.817, -12.785], [-0.825, 5.886, -12.85], [-3.943, 3.184, -12.865], [3.141, 4.521, -12.862], [1.564, 6.35, -12.17], [-3.147, 5.446, -10.774], [1.519, 2.757, -10.498], [-4.723, 2.7, -10.35], [3.133, 5.464, -10.353], [0.025, 5.449, -10.343], [3.141, 3.604, -9.987], [-3.117, 3.638, -9.986], [-1.592, 6.373, -9.994], [-6.269, 3.67, -9.904], [-1.542, 0.867, -9.909], [-0.038, 3.628, -9.891], [1.576, 6.354, -9.73], [-1.505, 8.199, -10.529], [-1.568, 2.662, -10.479], [3.152, 3.604, -7.963], [-3.126, 3.65, -7.961], [-1.598, 6.365, -7.968], [-6.291, 3.645, -7.903], [-0.009, 3.624, -7.891], [1.575, 6.355, -7.772], [-1.56, 8.164, -7.288], [-1.583, 2.714, -7.29], [-1.557, 0.897, -7.903], [3.168, 5.416, -7.284], [-4.702, 2.756, -7.284], [-0.036, 5.447, -7.283], [1.575, 2.734, -7.286], [-3.144, 5.448, -7.303], [-4.71, 2.74, -5.366], [-3.144, 5.448, -5.382], [-1.576, 2.721, -5.372], [-0.016, 5.446, -5.366], [0.005, -0.004, -5.372], [1.577, 2.728, -5.37], [3.158, 5.434, -5.366], [-6.29, 3.633, -4.823], [3.149, 3.625, -4.819], [-3.14, 3.636, -4.819], [-1.579, 6.357, -4.818], [-1.569, 0.905, -4.824], [-0.002, 3.629, -4.825], [1.573, 6.355, -4.841], [-6.291, 3.632, -2.846], [3.145, 3.632, -2.846], [-3.145, 3.632, -2.846], [-1.573, 6.356, -2.846], [-1.573, 0.908, -2.846], [0.0, 3.632, -2.846], [1.573, 6.356, -2.846], [-4.718, 2.724, -2.178], [-3.145, 5.448, -2.178], [-1.573, 2.724, -2.178], [0.0, 5.448, -2.178], [0.0, 0.0, -2.178], [1.573, 2.724, -2.178], [3.145, 5.448, -2.178], [-4.718, 2.724, -0.286], [-3.145, 5.448, -0.286], [-1.573, 2.724, -0.286], [0.0, 5.448, -0.286], [0.0, 0.0, -0.286], [1.573, 2.724, -0.286], [3.145, 5.448, -0.286], [-6.291, 3.632, 0.286], [3.145, 3.632, 0.286], [-3.145, 3.632, 0.286], [-1.573, 6.356, 0.286], [-1.573, 0.908, 0.286], [0.0, 3.632, 0.286], [1.573, 6.356, 0.286], [-6.291, 3.632, 2.252], [3.145, 3.632, 2.252], [-3.145, 3.632, 2.252], [-1.573, 6.356, 2.252], [-1.573, 0.908, 2.252], [0.0, 3.632, 2.252], [1.573, 6.356, 2.252], [-4.718, 2.724, 2.919], [-3.145, 5.448, 2.919], [-1.573, 2.724, 2.919], [0.0, 5.448, 2.919], [0.0, 0.0, 2.919], [1.573, 2.724, 2.919], [3.145, 5.448, 2.919], [-4.711, 2.723, 4.812], [-3.143, 5.446, 4.805], [-1.575, 2.724, 4.809], [0.0, 5.449, 4.819], [-0.002, 0.003, 4.812], [1.573, 2.722, 4.815], [3.148, 5.451, 4.811], [-6.287, 3.624, 5.381], [3.154, 3.632, 5.379], [-3.141, 3.635, 5.407], [-1.583, 6.359, 5.384], [-1.574, 0.914, 5.399], [-0.007, 3.624, 5.384], [1.577, 6.358, 5.388], [3.169, 3.638, 7.33], [-6.272, 3.617, 7.335], [-3.138, 3.637, 7.376], [-0.022, 3.618, 7.341], [-1.587, 0.918, 7.364], [-1.596, 6.363, 7.338], [1.583, 6.363, 7.354], [1.587, 2.726, 7.94], [-4.701, 2.731, 8.04], [3.144, 5.436, 8.024], [-0.003, 0.012, 8.008], [-0.018, 5.449, 7.934], [-3.147, 5.448, 8.078], [-1.584, 2.717, 8.094], [1.622, 2.732, 9.786], [-4.689, 2.674, 9.953], [-0.007, 0.026, 9.882], [3.061, 5.452, 9.93], [0.028, 5.485, 9.79], [-3.146, 5.452, 9.99], [-1.584, 2.708, 10.019], [-6.273, 3.666, 10.395], [1.517, 6.342, 10.429], [-1.532, 6.382, 10.451], [0.052, 3.636, 10.351], [-1.617, 0.853, 10.542], [3.135, 3.629, 10.534], [-3.14, 3.644, 10.651], [-6.124, 4.004, 12.247], [-1.052, 6.474, 12.312], [4.485, 5.502, 12.344], [0.676, 3.977, 12.105], [-3.156, 3.956, 12.665], [2.996, 3.554, 12.822], [0.177, 0.267, 13.822], [-0.879, 4.544, 13.824], [1.617, 5.037, 14.398], [-5.057, 3.73, 14.386], [-1.398, 2.177, 14.187], [-2.596, 6.194, 14.487], [3.933, 5.45, 15.312], [0.105, 6.788, 15.431], [0.801, 2.649, 15.378], [-3.788, 2.068, 15.737], [0.047, 0.388, 16.319], [-0.805, 4.46, 16.286], [3.228, 2.978, 16.031], [-2.348, 6.275, 17.154], [1.667, 4.897, 17.097], [-5.464, 3.551, 17.154], [-1.594, 2.179, 17.118], [0.099, 6.709, 17.962], [3.961, 5.373, 17.964], [-3.12, 3.994, 17.916], [0.839, 2.659, 17.951], [3.217, 3.086, 18.896], [-0.754, 4.451, 18.886], [0.065, 0.364, 18.965], [-3.86, 1.743, 18.895], [-2.3, 6.255, 19.833], [1.637, 4.91, 19.751], [-5.423, 3.555, 19.808], [-1.527, 2.19, 19.82], [0.838, 2.702, 20.638], [-3.071, 4.002, 20.681], [3.954, 5.341, 20.65], [0.102, 6.678, 20.646]]}, "structure_relaxed_in_r2scan": {"lattice_angstrom": [[6.291, 5.448, 0.0], [-7.864, 2.724, 0.0], [4.773, -0.517, 36.23]], "species": ["Ga", "Ga", "Ga", "Ga", "Ir", "Ir", "Ir", "Ir", "Ga", "Ga", "Ga", "Ga", "Ir", "Al", "Al", "Al", "Al", "Al", "N", "N", "N", "N", "N", "N", "N", "Al", "Al", "Ga", "Ga", "Ga", "Ga", "Ga", "Ga", "N", "N", "Ga", "N", "N", "N", "N", "N", "Al", "Al", "Al", "Al", "Al", "Al", "Al", "N", "N", "N", "N", "N", "N", "N", "Ga", "Ga", "Ga", "Ga", "Ga", "Ga", "Ga", "N", "N", "N", "N", "N", "N", "N", "Al", "Al", "Al", "Al", "Al", "Al", "Al", "N", "N", "N", "N", "N", "N", "N", "Ga", "Ga", "Ga", "Ga", "Ga", "Ga", "Ga", "N", "N", "N", "N", "N", "N", "N", "Al", "Al", "Al", "Al", "Al", "Al", "Al", "N", "N", "N", "N", "N", "N", "N", "Ga", "Ga", "Ga", "Ga", "Ga", "Ga", "Ga", "N", "N", "N", "N", "N", "N", "N", "Al", "Al", "Al", "Al", "Al", "Al", "Al", "N", "N", "N", "N", "N", "N", "N", "Ga", "Ga", "Ga", "Ga", "Ga", "Ir", "Ir", "Ir", "Ga", "Ir", "Ga", "Ga", "Ir", "Ir", "Ir", "Ga", "Ga", "Ga", "Ga", "Ir", "Ir", "Ir", "Ir", "Ga", "Ga", "Ga", "Ga", "Ir", "Ir", "Ir", "Ir", "Ga", "Ga", "Ga", "Ga", "Ir", "Ir", "Ir", "Ir"], "cartesian_positions_angstrom": [[1.547, 6.341, -14.794], [2.361, 2.242, -14.472], [5.464, 4.97, -14.536], [-1.587, 3.645, -14.528], [-6.37, 2.725, -13.814], [-2.342, 1.395, -13.861], [0.789, 4.012, -13.795], [-3.151, 5.442, -13.482], [-0.041, 1.791, -12.807], [-0.808, 5.889, -12.911], [-3.946, 3.177, -12.922], [3.14, 4.526, -12.918], [1.564, 6.349, -12.366], [-3.15, 5.449, -10.786], [1.507, 2.731, -10.527], [-4.717, 2.617, -10.409], [3.05, 5.502, -10.412], [0.091, 5.501, -10.404], [3.126, 3.613, -10.018], [-3.122, 3.631, -10.013], [-1.584, 6.38, -10.019], [-6.254, 3.646, -9.919], [-1.578, 0.874, -9.928], [-0.027, 3.656, -9.914], [1.572, 6.356, -9.597], [-1.529, 8.223, -10.533], [-1.549, 2.675, -10.505], [3.147, 3.615, -8.004], [-3.134, 3.644, -8.0], [-1.591, 6.363, -8.005], [-6.278, 3.638, -7.937], [-0.01, 3.64, -7.931], [1.572, 6.356, -7.727], [-1.563, 8.168, -7.302], [-1.583, 2.716, -7.301], [-1.574, 0.894, -7.939], [3.178, 5.405, -7.25], [-4.698, 2.773, -7.247], [-0.055, 5.442, -7.248], [1.572, 2.735, -7.299], [-3.146, 5.449, -7.322], [-4.71, 2.749, -5.361], [-3.146, 5.449, -5.407], [-1.577, 2.722, -5.392], [-0.027, 5.444, -5.362], [0.002, -0.002, -5.392], [1.574, 2.727, -5.391], [3.162, 5.428, -5.363], [-6.295, 3.636, -4.813], [3.147, 3.618, -4.809], [-3.134, 3.641, -4.809], [-1.586, 6.362, -4.809], [-1.568, 0.909, -4.814], [-0.002, 3.626, -4.814], [1.572, 6.356, -4.825], [-6.291, 3.632, -2.846], [3.145, 3.632, -2.846], [-3.145, 3.632, -2.846], [-1.573, 6.356, -2.846], [-1.573, 0.908, -2.846], [0.0, 3.632, -2.846], [1.573, 6.356, -2.846], [-4.718, 2.724, -2.178], [-3.145, 5.448, -2.178], [-1.573, 2.724, -2.178], [0.0, 5.448, -2.178], [0.0, 0.0, -2.178], [1.573, 2.724, -2.178], [3.145, 5.448, -2.178], [-4.718, 2.724, -0.286], [-3.145, 5.448, -0.286], [-1.573, 2.724, -0.286], [0.0, 5.448, -0.286], [0.0, 0.0, -0.286], [1.573, 2.724, -0.286], [3.145, 5.448, -0.286], [-6.291, 3.632, 0.286], [3.145, 3.632, 0.286], [-3.145, 3.632, 0.286], [-1.573, 6.356, 0.286], [-1.573, 0.908, 0.286], [0.0, 3.632, 0.286], [1.573, 6.356, 0.286], [-6.291, 3.632, 2.252], [3.145, 3.632, 2.252], [-3.145, 3.632, 2.252], [-1.573, 6.356, 2.252], [-1.573, 0.908, 2.252], [0.0, 3.632, 2.252], [1.573, 6.356, 2.252], [-4.718, 2.724, 2.919], [-3.145, 5.448, 2.919], [-1.573, 2.724, 2.919], [0.0, 5.448, 2.919], [0.0, 0.0, 2.919], [1.573, 2.724, 2.919], [3.145, 5.448, 2.919], [-4.711, 2.722, 4.818], [-3.142, 5.445, 4.81], [-1.574, 2.724, 4.814], [0.001, 5.448, 4.825], [-0.002, 0.002, 4.817], [1.574, 2.721, 4.82], [3.149, 5.451, 4.817], [-6.286, 3.625, 5.378], [3.155, 3.631, 5.372], [-3.138, 3.635, 5.399], [-1.581, 6.36, 5.379], [-1.572, 0.914, 5.394], [-0.005, 3.624, 5.377], [1.579, 6.358, 5.38], [3.172, 3.633, 7.331], [-6.269, 3.617, 7.342], [-3.131, 3.635, 7.376], [-0.018, 3.616, 7.343], [-1.582, 0.916, 7.369], [-1.594, 6.363, 7.343], [1.586, 6.361, 7.355], [1.589, 2.726, 7.932], [-4.696, 2.73, 8.022], [3.148, 5.431, 8.003], [0.003, 0.011, 8.002], [-0.016, 5.446, 7.924], [-3.142, 5.446, 8.062], [-1.577, 2.717, 8.082], [1.631, 2.731, 9.792], [-4.686, 2.673, 9.95], [-0.004, 0.02, 9.89], [3.066, 5.446, 9.92], [0.028, 5.479, 9.791], [-3.141, 5.449, 9.986], [-1.578, 2.709, 10.022], [-6.267, 3.664, 10.376], [1.522, 6.338, 10.401], [-1.53, 6.374, 10.445], [0.059, 3.634, 10.353], [-1.617, 0.853, 10.517], [3.142, 3.627, 10.504], [-3.135, 3.642, 10.638], [-6.136, 3.98, 12.241], [-1.062, 6.475, 12.32], [4.472, 5.554, 12.339], [0.661, 3.977, 12.121], [-3.168, 3.916, 12.659], [2.998, 3.557, 12.792], [0.159, 0.244, 13.79], [-0.928, 4.517, 13.816], [1.609, 5.03, 14.403], [-5.032, 3.822, 14.36], [-1.404, 2.136, 14.156], [-2.598, 6.212, 14.492], [3.909, 5.463, 15.338], [0.107, 6.751, 15.439], [0.716, 2.66, 15.423], [-3.795, 2.095, 15.638], [0.022, 0.37, 16.276], [-0.817, 4.488, 16.3], [3.187, 3.0, 16.014], [-2.391, 6.291, 17.13], [1.652, 4.877, 17.102], [-5.501, 3.548, 17.143], [-1.604, 2.198, 17.147], [0.083, 6.713, 17.954], [3.927, 5.393, 17.963], [-3.158, 3.995, 17.879], [0.818, 2.655, 17.974], [3.195, 3.085, 18.897], [-0.776, 4.471, 18.87], [0.04, 0.36, 18.931], [-3.892, 1.75, 18.918], [-2.334, 6.252, 19.824], [1.605, 4.913, 19.741], [-5.445, 3.565, 19.805], [-1.556, 2.207, 19.804], [0.817, 2.72, 20.644], [-3.095, 4.014, 20.69], [3.91, 5.345, 20.66], [0.075, 6.675, 20.651]]}}, {"contact_face": "(111)", "contact_strains_percent": [-2.8, -2.8], "area_angstrom2": 60.0, "formula": "Al35Ga57Ir26N63", "electron_barrier_eV": 2.23, "hole_barrier_eV": 1.95, "interface_energy_J_per_m2": 1.9, "rough_electron_barrier_at_the_opposite_face_eV": 1.01, "k_mesh": [4, 4, 1], "largest_force_eV_per_angstrom": 0.028, "relaxation_settled": true, "thickest_mixed_layer_angstrom": 0.0, "contact_atoms": 54, "contact_atoms_over_3.6_angstrom_from_the_semiconductors": 38, "structure_from_the_learned_potential": {"lattice_angstrom": [[6.291, 5.448, 0.0], [-7.864, 2.724, 0.0], [2.206, 0.169, 36.782]], "species": ["Ga", "Ga", "Ga", "Ga", "Ir", "Ir", "Ir", "Ir", "Ga", "Ga", "Ga", "Ga", "Ir", "Ir", "Al", "Al", "N", "Al", "Al", "Al", "N", "N", "N", "N", "N", "Al", "N", "Al", "Ga", "Ga", "Ga", "Ga", "Ga", "Ga", "N", "N", "N", "N", "N", "N", "N", "Ga", "Al", "Al", "Al", "Al", "Al", "Al", "Al", "N", "N", "N", "N", "N", "N", "N", "Ga", "Ga", "Ga", "Ga", "Ga", "Ga", "Ga", "N", "N", "N", "N", "N", "N", "N", "Al", "Al", "Al", "Al", "Al", "Al", "Al", "N", "N", "N", "N", "N", "N", "N", "Ga", "Ga", "Ga", "Ga", "Ga", "Ga", "Ga", "N", "N", "N", "N", "N", "N", "N", "Al", "Al", "Al", "Al", "Al", "Al", "Al", "N", "N", "N", "N", "N", "N", "N", "Ga", "Ga", "Ga", "Ga", "Ga", "Ga", "Ga", "N", "N", "N", "N", "N", "N", "N", "Al", "Al", "Al", "Al", "Al", "Al", "Al", "N", "N", "N", "N", "N", "N", "N", "Ga", "Ga", "Ga", "Ga", "Ga", "Ga", "Ir", "Ir", "Ir", "Ir", "Ir", "Ga", "Ga", "Ga", "Ir", "Ir", "Ir", "Ga", "Ga", "Ga", "Ga", "Ir", "Ir", "Ir", "Ir", "Ga", "Ga", "Ga", "Ga", "Ir", "Ir", "Ir", "Ir", "Ga", "Ga", "Ga", "Ga", "Ir", "Ir", "Ir", "Ir"], "cartesian_positions_angstrom": [[-1.269, 4.876, -15.112], [2.65, 3.506, -15.093], [-0.481, 0.774, -14.85], [-4.422, 2.135, -14.858], [-3.646, 4.406, -14.258], [3.449, 5.786, -14.145], [0.311, 3.045, -14.241], [-0.473, 7.154, -14.088], [-2.116, 2.502, -13.236], [-2.774, 6.737, -13.159], [1.061, 5.334, -13.1], [-5.984, 3.919, -13.166], [-1.348, 4.741, -12.592], [2.713, 3.516, -12.61], [3.124, 5.338, -10.658], [-3.103, 5.43, -10.6], [-6.297, 3.64, -9.931], [-1.546, 2.874, -10.565], [1.649, 2.773, -10.469], [-0.089, 5.383, -10.507], [-1.609, 0.951, -10.108], [3.23, 3.622, -9.822], [1.556, 6.312, -10.033], [-3.171, 3.628, -9.904], [-1.583, 6.387, -9.844], [-0.014, 0.01, -10.267], [0.051, 3.596, -9.842], [-4.723, 2.703, -10.249], [-1.608, 0.93, -7.987], [3.18, 3.631, -7.888], [1.568, 6.316, -7.958], [-3.136, 3.647, -7.911], [-1.579, 6.349, -7.883], [0.015, 3.617, -7.901], [-0.029, 0.023, -7.314], [-4.72, 2.701, -7.327], [3.149, 5.462, -7.299], [1.593, 2.729, -7.257], [0.005, 5.443, -7.283], [-1.576, 2.717, -7.296], [-3.132, 5.436, -7.242], [-6.295, 3.652, -7.873], [-4.717, 2.714, -5.385], [-3.141, 5.444, -5.35], [-1.573, 2.718, -5.378], [0.005, 5.448, -5.371], [-0.009, 0.008, -5.38], [1.579, 2.726, -5.357], [3.149, 5.454, -5.378], [-6.29, 3.625, -4.833], [3.149, 3.638, -4.816], [-3.149, 3.622, -4.823], [-1.567, 6.362, -4.824], [-1.574, 0.908, -4.82], [-0.003, 3.63, -4.822], [1.575, 6.354, -4.824], [-6.291, 3.632, -2.846], [3.145, 3.632, -2.846], [-3.145, 3.632, -2.846], [-1.573, 6.356, -2.846], [-1.573, 0.908, -2.846], [0.0, 3.632, -2.846], [1.573, 6.356, -2.846], [-4.718, 2.724, -2.178], [-3.145, 5.448, -2.178], [-1.573, 2.724, -2.178], [0.0, 5.448, -2.178], [0.0, 0.0, -2.178], [1.573, 2.724, -2.178], [3.145, 5.448, -2.178], [-4.718, 2.724, -0.286], [-3.145, 5.448, -0.286], [-1.573, 2.724, -0.286], [0.0, 5.448, -0.286], [0.0, 0.0, -0.286], [1.573, 2.724, -0.286], [3.145, 5.448, -0.286], [-6.291, 3.632, 0.286], [3.145, 3.632, 0.286], [-3.145, 3.632, 0.286], [-1.573, 6.356, 0.286], [-1.573, 0.908, 0.286], [0.0, 3.632, 0.286], [1.573, 6.356, 0.286], [-6.291, 3.632, 2.252], [3.145, 3.632, 2.252], [-3.145, 3.632, 2.252], [-1.573, 6.356, 2.252], [-1.573, 0.908, 2.252], [0.0, 3.632, 2.252], [1.573, 6.356, 2.252], [-4.718, 2.724, 2.919], [-3.145, 5.448, 2.919], [-1.573, 2.724, 2.919], [0.0, 5.448, 2.919], [0.0, 0.0, 2.919], [1.573, 2.724, 2.919], [3.145, 5.448, 2.919], [-4.714, 2.726, 4.811], [-3.142, 5.449, 4.809], [-1.571, 2.726, 4.808], [-0.0, 5.447, 4.811], [0.0, -0.001, 4.808], [1.571, 2.726, 4.807], [3.146, 5.449, 4.813], [-6.292, 3.634, 5.376], [3.145, 3.627, 5.387], [-3.139, 3.636, 5.394], [-1.571, 6.354, 5.397], [-1.57, 0.912, 5.388], [-0.003, 3.63, 5.4], [1.569, 6.356, 5.385], [-6.295, 3.638, 7.323], [3.14, 3.623, 7.342], [1.564, 6.359, 7.34], [-1.563, 0.916, 7.344], [-0.013, 3.621, 7.362], [-3.133, 3.65, 7.354], [-1.564, 6.352, 7.359], [3.148, 5.448, 7.969], [-4.717, 2.743, 7.978], [-7.854, 2.725, 8.011], [1.564, 2.717, 8.026], [0.008, 5.429, 8.042], [-3.145, 5.468, 8.045], [-1.588, 2.719, 8.07], [3.148, 5.455, 9.824], [-4.716, 2.792, 9.845], [-1.528, 8.152, 9.896], [1.54, 2.689, 9.914], [0.023, 5.409, 9.937], [-3.132, 5.5, 9.943], [-1.616, 2.712, 9.98], [1.62, 6.408, 10.378], [3.076, 3.671, 10.458], [-1.565, 0.831, 10.473], [-6.282, 3.612, 10.488], [-1.509, 6.349, 10.499], [-3.18, 3.705, 10.517], [-0.025, 3.566, 10.558], [1.657, 6.89, 12.235], [2.722, 3.895, 12.356], [4.763, 5.864, 12.386], [-1.082, 6.597, 12.469], [-3.524, 4.072, 12.504], [-0.107, 3.179, 12.536], [-6.2, 3.544, 12.644], [0.877, 5.138, 13.767], [-2.292, 2.258, 13.796], [-3.176, 6.372, 13.82], [2.052, 2.712, 14.45], [-1.464, 4.581, 14.48], [-0.139, 1.026, 14.589], [-4.657, 2.019, 14.708], [-0.677, 6.933, 15.52], [3.184, 5.467, 15.534], [-3.713, 4.183, 15.646], [-6.133, 3.766, 16.383], [-2.128, 2.301, 16.32], [-3.02, 6.485, 16.35], [0.891, 4.776, 16.236], [-1.371, 4.586, 17.31], [2.558, 3.224, 17.324], [-4.591, 1.861, 17.318], [-0.633, 0.531, 17.283], [-0.644, 6.858, 18.138], [3.289, 5.507, 18.122], [-3.761, 4.114, 18.193], [0.169, 2.769, 18.107], [-2.197, 2.306, 19.057], [-6.152, 3.68, 19.068], [0.939, 5.041, 19.044], [-3.0, 6.408, 19.115], [-1.426, 4.57, 19.977], [2.501, 3.216, 19.979], [-4.57, 1.865, 19.979], [-0.635, 0.509, 19.986], [3.295, 5.542, 20.829], [-0.623, 6.886, 20.818], [0.147, 2.75, 20.814], [-3.802, 4.088, 20.836]]}, "structure_relaxed_in_r2scan": {"lattice_angstrom": [[6.291, 5.448, 0.0], [-7.864, 2.724, 0.0], [2.388, 0.238, 36.713]], "species": ["Ga", "Ga", "Ga", "Ga", "Ir", "Ir", "Ir", "Ir", "Ga", "Ga", "Ga", "Ga", "Ir", "Ir", "Al", "Al", "N", "Al", "Al", "Al", "N", "N", "N", "N", "N", "Al", "N", "Al", "Ga", "Ga", "Ga", "Ga", "Ga", "Ga", "N", "N", "N", "N", "N", "N", "N", "Ga", "Al", "Al", "Al", "Al", "Al", "Al", "Al", "N", "N", "N", "N", "N", "N", "N", "Ga", "Ga", "Ga", "Ga", "Ga", "Ga", "Ga", "N", "N", "N", "N", "N", "N", "N", "Al", "Al", "Al", "Al", "Al", "Al", "Al", "N", "N", "N", "N", "N", "N", "N", "Ga", "Ga", "Ga", "Ga", "Ga", "Ga", "Ga", "N", "N", "N", "N", "N", "N", "N", "Al", "Al", "Al", "Al", "Al", "Al", "Al", "N", "N", "N", "N", "N", "N", "N", "Ga", "Ga", "Ga", "Ga", "Ga", "Ga", "Ga", "N", "N", "N", "N", "N", "N", "N", "Al", "Al", "Al", "Al", "Al", "Al", "Al", "N", "N", "N", "N", "N", "N", "N", "Ga", "Ga", "Ga", "Ga", "Ga", "Ga", "Ir", "Ir", "Ir", "Ir", "Ir", "Ga", "Ga", "Ga", "Ir", "Ir", "Ir", "Ga", "Ga", "Ga", "Ga", "Ir", "Ir", "Ir", "Ir", "Ga", "Ga", "Ga", "Ga", "Ir", "Ir", "Ir", "Ir", "Ga", "Ga", "Ga", "Ga", "Ir", "Ir", "Ir", "Ir"], "cartesian_positions_angstrom": [[-1.404, 4.883, -15.087], [2.528, 3.517, -15.111], [-0.635, 0.774, -14.776], [-4.566, 2.135, -14.802], [-3.778, 4.393, -14.223], [3.298, 5.809, -14.074], [0.184, 3.044, -14.221], [-0.616, 7.18, -14.008], [-2.211, 2.529, -13.23], [-2.916, 6.733, -13.122], [0.92, 5.314, -13.087], [-6.116, 3.954, -13.163], [-1.47, 4.756, -12.559], [2.573, 3.526, -12.625], [3.115, 5.337, -10.686], [-3.082, 5.43, -10.574], [-6.293, 3.646, -9.924], [-1.548, 2.896, -10.592], [1.644, 2.788, -10.479], [-0.101, 5.37, -10.53], [-1.593, 0.949, -10.117], [3.244, 3.622, -9.819], [1.555, 6.316, -10.017], [-3.173, 3.624, -9.873], [-1.567, 6.404, -9.826], [0.006, -0.001, -10.373], [0.05, 3.593, -9.825], [-4.722, 2.706, -10.233], [-1.597, 0.928, -8.035], [3.185, 3.631, -7.906], [1.572, 6.311, -7.978], [-3.132, 3.645, -7.911], [-1.57, 6.362, -7.897], [0.016, 3.616, -7.908], [-0.028, 0.033, -7.298], [-4.726, 2.701, -7.316], [3.158, 5.466, -7.299], [1.6, 2.728, -7.247], [0.011, 5.444, -7.27], [-1.573, 2.708, -7.286], [-3.123, 5.439, -7.232], [-6.302, 3.655, -7.9], [-4.718, 2.714, -5.393], [-3.137, 5.445, -5.355], [-1.571, 2.715, -5.385], [0.008, 5.448, -5.375], [-0.008, 0.011, -5.386], [1.582, 2.726, -5.362], [3.154, 5.457, -5.39], [-6.287, 3.628, -4.819], [3.152, 3.641, -4.808], [-3.147, 3.623, -4.815], [-1.565, 6.364, -4.812], [-1.572, 0.909, -4.808], [-0.001, 3.63, -4.812], [1.579, 6.354, -4.815], [-6.291, 3.632, -2.846], [3.145, 3.632, -2.846], [-3.145, 3.632, -2.846], [-1.573, 6.356, -2.846], [-1.573, 0.908, -2.846], [0.0, 3.632, -2.846], [1.573, 6.356, -2.846], [-4.718, 2.724, -2.178], [-3.145, 5.448, -2.178], [-1.573, 2.724, -2.178], [0.0, 5.448, -2.178], [0.0, 0.0, -2.178], [1.573, 2.724, -2.178], [3.145, 5.448, -2.178], [-4.718, 2.724, -0.286], [-3.145, 5.448, -0.286], [-1.573, 2.724, -0.286], [0.0, 5.448, -0.286], [0.0, 0.0, -0.286], [1.573, 2.724, -0.286], [3.145, 5.448, -0.286], [-6.291, 3.632, 0.286], [3.145, 3.632, 0.286], [-3.145, 3.632, 0.286], [-1.573, 6.356, 0.286], [-1.573, 0.908, 0.286], [0.0, 3.632, 0.286], [1.573, 6.356, 0.286], [-6.291, 3.632, 2.252], [3.145, 3.632, 2.252], [-3.145, 3.632, 2.252], [-1.573, 6.356, 2.252], [-1.573, 0.908, 2.252], [0.0, 3.632, 2.252], [1.573, 6.356, 2.252], [-4.718, 2.724, 2.919], [-3.145, 5.448, 2.919], [-1.573, 2.724, 2.919], [0.0, 5.448, 2.919], [0.0, 0.0, 2.919], [1.573, 2.724, 2.919], [3.145, 5.448, 2.919], [-4.717, 2.722, 4.819], [-3.145, 5.444, 4.818], [-1.574, 2.721, 4.816], [-0.004, 5.442, 4.819], [-0.002, -0.006, 4.816], [1.567, 2.721, 4.814], [3.143, 5.444, 4.822], [-6.294, 3.629, 5.368], [3.141, 3.622, 5.378], [-3.142, 3.631, 5.388], [-1.573, 6.349, 5.389], [-1.572, 0.907, 5.381], [-0.006, 3.624, 5.393], [1.566, 6.352, 5.377], [-6.301, 3.627, 7.326], [3.134, 3.613, 7.345], [1.562, 6.35, 7.344], [-1.566, 0.907, 7.35], [-0.019, 3.609, 7.368], [-3.137, 3.641, 7.361], [-1.566, 6.341, 7.364], [3.145, 5.438, 7.95], [-4.723, 2.733, 7.961], [-7.857, 2.713, 7.995], [1.559, 2.703, 8.011], [0.008, 5.418, 8.025], [-3.151, 5.461, 8.025], [-1.594, 2.709, 8.059], [3.148, 5.444, 9.82], [-4.726, 2.781, 9.842], [-1.54, 8.137, 9.898], [1.533, 2.674, 9.914], [0.024, 5.399, 9.937], [-3.138, 5.49, 9.94], [-1.626, 2.698, 9.992], [1.622, 6.4, 10.353], [3.067, 3.658, 10.432], [-1.57, 0.819, 10.457], [-6.293, 3.596, 10.475], [-1.513, 6.328, 10.47], [-3.193, 3.7, 10.488], [-0.027, 3.554, 10.542], [1.72, 6.862, 12.223], [2.776, 3.92, 12.343], [4.806, 5.858, 12.404], [-1.096, 6.586, 12.449], [-3.563, 4.053, 12.486], [-0.109, 3.221, 12.526], [-6.248, 3.41, 12.636], [0.903, 5.141, 13.755], [-2.272, 2.299, 13.761], [-3.159, 6.333, 13.787], [2.027, 2.657, 14.348], [-1.425, 4.603, 14.482], [-0.127, 1.16, 14.612], [-4.649, 2.077, 14.664], [-0.681, 7.015, 15.42], [3.222, 5.56, 15.526], [-3.692, 4.228, 15.634], [-6.114, 3.831, 16.356], [-2.1, 2.37, 16.283], [-3.0, 6.551, 16.293], [0.928, 4.856, 16.219], [-1.346, 4.677, 17.25], [2.582, 3.308, 17.304], [-4.57, 1.926, 17.277], [-0.612, 0.587, 17.24], [-0.602, 6.931, 18.075], [3.315, 5.58, 18.112], [-3.733, 4.192, 18.16], [0.197, 2.846, 18.044], [-2.152, 2.393, 18.98], [-6.12, 3.753, 19.018], [0.961, 5.106, 19.037], [-2.937, 6.475, 19.067], [-1.388, 4.631, 19.943], [2.546, 3.286, 19.931], [-4.525, 1.947, 19.933], [-0.594, 0.589, 19.949], [3.336, 5.63, 20.787], [-0.563, 6.97, 20.8], [0.196, 2.806, 20.799], [-3.768, 4.15, 20.8]]}}], "notes_on_the_results": {"notes": ["the search could add or remove atoms at the chemical potentials given, as if from a reservoir, and the interface energy includes what that gained; had the two crystals been their only source, with pure elements left over or the alloy's proportions shifted, the same cells would give 2.15 J/m², or less if those elements reacted in turn"]}, "run_times": ["structure search with the learned potential PET-MAD, 2 runs (178 to 181 atoms): 775 to 843 s each on 16 vCPUs (AMD EPYC).", "r²SCAN relaxation in our DFT code, 2 runs (178 to 181 atoms): 319 to 555 s each on 16 vCPUs (Intel Xeon).", "r²SCAN single point in our DFT code (178 atoms): 1,451 s on 16 vCPUs (Intel Xeon).", "r²SCAN single point in our DFT code (181 atoms): 288 s on 16 vCPUs (Intel Xeon)."]}